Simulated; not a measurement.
{"formula": "AgNbF6", "space_group": "C2/m", "property": "band gap under pressure", "method": {"name": "r²SCAN, from cells of slightly less and more volume with the shape and atoms relaxed, at 0 K", "program": "dft", "known_error": "In our tests of r²SCAN on nine mostly stiff crystals without moments, the gap's dE/d ln V was on average 1.0 eV from the measured one and its dE/dP 7 meV per GPa, though a soft crystal's error per GPa can be many times that."}, "notes": ["The remaining notes are on the crystal's structure and ground state.", "r²SCAN puts Cu's and Ag's filled d levels too high, so such a compound's gap is typically 1 to 2 eV too narrow, and can close."], "caution": "Some of these results are doubtful; see the notes after them.", "structure": {"cell": {"a": 8.256, "b": 6.442, "c": 5.41, "beta": 115.24}, "sites": [["Ag", "2a", 0, 0, 0], ["Nb", "2d", 0, 0.5, 0.5], ["F", "4i", 0.2599, 0, 0.464], ["F", "8j", 0.0654, 0.2917, 0.776]], "relaxed_in": "r²SCAN", "starting_structure": "a calculated one from the Alexandria database"}, "values": {"gap_slope_with_pressure_meV_per_GPa": 210, "gap_slope_with_log_volume_eV": -0.64, "least_direct_gap_slope_with_log_volume_eV": -0.38, "hydrostatic_bulk_modulus_GPa": 3.0}, "ground_state": {"method": "r²SCAN", "program": "dft", "energy_above_hull_meV_per_atom": 10, "band_gap_eV": 3.02, "magnetic_order": "none"}, "notes_on_the_results": {"notes": ["With 2% less and more volume (steps of 0.02 in ln V), and the shape and atoms relaxed, the pressure changes by +0.07 and −0.05 GPa, which is a bulk modulus of 3.0 GPa. Each 1% of volume changes a by 1.20%, b by −0.18% and c by 0.41%, and the angles too.", "The r²SCAN gap changes by +14 meV when squeezed and by −11 meV when stretched, so dE/d ln V is −0.64 eV and dE/dP is 210.0 meV per GPa.", "The least direct gap changes by +9 meV when squeezed and by −6 meV when stretched, so its dE/d ln V is −0.38 eV and its dE/dP is 126.7 meV per GPa.", "Its elastic constants didn't settle whether the structure is mechanically stable, and these results are for it with its symmetry kept.", "A slope of under 1 eV in the volume is within the method's error, so even its sign is unsure.", "The remaining notes are on the crystal's structure and ground state.", "The crystal lies 10 meV per atom above another structure of this formula, one from the Materials Project in space group P4_2/mcm."]}, "run_times": {"this_property": ["r²SCAN relaxation in a fixed cell, 7 runs (8 atoms, 294 k-points): from 6 s (1 step) to 19 s (3 steps) on 16 vCPUs, summing to 93 s.", "r²SCAN single point with band energies, 3 runs (8 atoms, 72 k-points, bands at 64 k-points): 9 to 10 s each on 4 vCPUs (Intel Xeon), summing to 29 s.", "Together these used 27 vCPU-minutes."]}}